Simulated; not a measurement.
{"formula": "ZnZr(SO4)3", "space_group": "R3c", "property": "large polarons", "method": {"name": "r²SCAN, by Fröhlich's model and Feynman's solution of it, from the band masses, the Born charges and the vibrations at Γ", "program": "dft", "known_error": "In our tests on six simple semiconductors and halides, the electrons' coupling lay within 20% of the value that follows from measurements in five (listed by Devreese, arXiv:cond-mat/0004497) and was half of it in CuCl (whose measured phonon we took from memory), and holes, edges of d or f bands and compounds of Pb, Bi or Po weren't tested."}, "notes": ["Masses are in electron masses, at the polar phonons' energy from each band edge, and α is the Fröhlich coupling. The model leaves out short-range forces, which can trap a carrier whatever its α.", "Here k is in the reciprocal vectors of the cell that is given.", "The remaining notes are on the crystal's structure and ground state.", "The gap in r²SCAN is typically 20 to 30% too narrow, by our tests."], "caution": "Some of these results are doubtful; see the notes after them.", "structure": {"cell": {"a": 8.74, "c": 22.583}, "sites": [["Zn", "6a", 0, 0, 0.0005], ["Zr", "6a", 0, 0, 0.2105], ["S", "18b", 0.0121, 0.2945, 0.1021], ["O", "18b", 0.0285, 0.2083, 0.7615], ["O", "18b", 0.0384, 0.2132, 0.0501], ["O", "18b", 0.1534, 0.4644, 0.8222], ["O", "18b", 0.1598, 0.4693, 0.112]], "relaxed_in": "r²SCAN", "starting_structure": "a calculated one from the Materials Project"}, "values": {"electron_frohlich_coupling": null, "electron_polaron_binding_meV": null, "electron_polaron_mass_m_e": null, "hole_frohlich_coupling": null, "hole_polaron_binding_meV": null, "hole_polaron_mass_m_e": null, "mean_longitudinal_polar_phonon_meV": null}, "ground_state": {"method": "r²SCAN", "program": "dft", "energy_above_hull_meV_per_atom": 0, "magnetic_order": "none"}, "notes_on_the_results": {"notes": ["A vibration at Γ is imaginary, at 53i cm⁻¹, so the crystal would distort. That vibration's kinetic energy is 99% O.", "ε∞ is 2.66. What follows is for the undistorted crystal, and leaves out any vibration that stays imaginary with the long wave's own field. By the others, 1/ε∞ − 1/ε₀, as a mean over directions, is 0.251. The longitudinal polar modes that screen most lie between 35 and 164 meV. One mean stands for them only roughly. Of all this, only ε∞ counts as a value.", "Electrons, at the zone-boundary point k = (0, 0.5, 1): the conductivity mass is 3.1, and α uses ⟨√m⟩² = 3.7. Summed over the polar modes, α is 7.14, and with a mean phonon of 69 meV the length √(ħ/2mω) is 3.8 Å. The polaron is bound by 578 meV, and its mass is 180. With the band's anisotropy, the coupling is taken to add to the polaron's mass as α = 8.91 would in a round band. By direction and band, the masses run from about 2.1 to 17 or more, so one mass stands for them only roughly. The polaron's binding and mass are unsure, since so strongly coupled a carrier may well trap itself and hop, which a large polaron's model doesn't describe. None of these numbers for the electrons counts as a value, since the crystal would distort, and since in r²SCAN another valley at Γ, or a flat stretch of the band, lies within 0.05 eV of their edge, and the model leaves that out.", "Holes, at Γ: the conductivity mass is 6.0, and α uses ⟨√m⟩² = 5.9, over 2 bands. Summed over the polar modes, α is 9.00, and with a mean phonon of 69 meV the length √(ħ/2mω) is 3.0 Å. The polaron is bound by 798 meV, and its mass is 540. The bands' mixing, which is left out, would make the polaron heavier. By direction and band, the masses run from about 2.3 to 18 or more, so one mass stands for them only roughly. The polaron's binding and mass are unsure, since so strongly coupled a carrier may well trap itself and hop, which a large polaron's model doesn't describe. None of these numbers for the holes counts as a value, since the crystal would distort."]}, "run_times": {"this_property": ["r²SCAN DFPT Γ-point phonons, permittivity and Born charges with their ground state (34 atoms, 25 k-points, further k-points of its own for the field's response): 2.7 min on 16 vCPUs (Intel Xeon).", "r²SCAN single point with band energies, 2 runs (34 atoms, 25 k-points): 25 s (bands at 56 k-points) and 33 s (bands at 98 k-points) on 16 vCPUs (AMD EPYC).", "r²SCAN single point with band energies, 2 runs (34 atoms, 25 k-points, bands at 3 k-points): 34 to 40 s each on 4 vCPUs (Intel Xeon).", "Together these used 63 vCPU-minutes."]}}